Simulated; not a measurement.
{"material": "Fm-3m LaMg₃(100) on P4/mmm TiAl(001)", "family": "joints between two conductors", "design": {"substrate": "TiAl", "film": "LaMg3", "fit": 1}, "method": "One abrupt interface between two stoichiometric slabs in vacuum, at 0 K, with the film strained to the substrate. Indices are on the axes of each space group's standard setting. Each crystal was relaxed beforehand in r²SCAN+rVV10 in VASP. The learned potential PET-MAD ranked its faces and endings, and with D3 chose the arrangement, and but for magnetic metals and some other magnets set the film's thinning and inner displacements and each slab's far face, which DFT holds as they are. r²SCAN+rVV10 in our DFT code (PAW, 480 eV, dipole correction) relaxed up to 6 Å on each side of the interface, and the same atoms of each slab alone, for up to three pairs of endings. The values are those of the pair with the highest work of separation less the cost of its two cuts, which is the potential's less what the bare slabs gain in DFT.", "check_against_measurements": {"summary": "The works were compared with published values for 30 pairs. The 6 pairs of solid elements, whose values rest on estimated surface energies, were 0.27 J/m² off (root mean square), but the 24 of a metal on a carbide, nitride or boride, mostly measured as liquid drops and then raised by 28% (the median by which the solid metals' calculated surface energies exceed their liquids' measured surface tensions), were 1.3 J/m² too high on average, and their differences hardly beat predicting none (1.15 against 1.26 J/m²). The work functions of 41 faces, nearly all of elements, were 0.31 eV off, and 0.11 eV too low on average. Works between other compounds, and the distance, are unchecked. About a fifth of the library was added after this comparison: most of its magnets, ordered alloys and semimetals, every crystal of over 24 atoms, and those with Pr, Nd or a noble gas.", "properties": {"work of separation": {"bar": "missed, with an error in a change of 1.18 J/m², against a bar of 0.45 and 1.44 for predicting no change", "least_change_taken_as_resolved": "1.45 J/m²"}, "contact potential": {"bar": "missed, with an error in a change of 0.41 eV, against a bar of 0.30 and 0.82 for predicting no change", "least_change_taken_as_resolved": "0.45 eV"}}}, "warnings": ["Nothing tests how far the two crystals would react in time, or whether this interface could be grown. Other faces, endings or oxygen contents can give very different values."], "caution": "Some of these results are doubtful; see the notes after them.", "substrate": {"formula": "TiAl", "space_group": "P4/mmm", "lattice_lengths_A": [2.806, 2.806, 4.061], "face": "(001)", "cells_in_the_ending": 1, "outer_planes_before_relaxing": "Ti, Al at 2.0 Å", "on_the_relaxed_bare_face": "each element's outermost atom lies at a depth of 0.0 Å for Ti and 1.9 Å for Al", "bare_work_function_eV": 4.71}, "film": {"formula": "LaMg3", "space_group": "Fm-3m", "lattice_lengths_A": [7.47, 7.47, 7.47], "face": "(100)", "cells_in_the_ending": 1, "outer_planes_before_relaxing": "Mg₂, LaMg at 1.9 Å", "on_the_relaxed_bare_face": "each element's outermost atom lies at a depth of 0.0 Å for Mg and 2.0 Å for La", "note": "The lattice lengths are the unstrained crystal's, and the bare levels the strained film's.", "bare_work_function_eV": 3.41}, "fit": "5 cells of LaMg₃(100) on 18 of TiAl(001), with [031] along [110], in 141.7 Å² and 188 atoms; the film is strained by +0.8% and +0.8% in the plane and −0.7% along its normal", "values": {"work_of_separation_J_per_m2": 2.3, "shortest_distance_across_A": 2.83, "contact_potential_eV": -1.29}, "standard_errors": {"work_of_separation_J_per_m2": 0.03, "contact_potential_eV": 0.12, "shortest_distance_across_A": 0.05}, "definitions": {"work_of_separation_J_per_m2": "The energy to part the interface into two relaxed slabs, with the film still strained.", "shortest_distance_across_A": "The shortest distance between an atom of the substrate and one of the film.", "contact_potential_eV": "The film's work function less the substrate's, on the bare faces that join.", "standard_errors": "Rough allowances for tied endings, a field in a slab, charge in r²SCAN's bands or a semimetal's gap on the k-mesh. They aren't statistical, and leave out the method's own error."}, "search": ["the learned potential PET-MAD, with D3's dispersion, relaxed 32 placings of 4 pairs of endings, and has a work of separation of 2.48 J/m² for this one", "TiAl ends, before relaxing and in one cell of its face, in Ti, Al at 2.0 Å", "LaMg₃ ends, before relaxing and in one cell of its face, in Mg₂, LaMg at 1.9 Å"], "other_endings": ["in the same DFT with LaMg₃ ending in LaMg, Mg₂ at 1.9 Å, which ranks 0.05 J/m² behind: contact potential −1.53 eV and work of separation 2.25 J/m², with a bare work function of 3.18 eV for LaMg₃ and La–Ti nearest across (its joined cell's furthest atom, of Ti, moved 0.25 Å)", "in the same DFT with TiAl ending in Al, Ti at 2.0 Å, which ranks 0.38 J/m² behind: contact potential −0.72 eV and work of separation 1.90 J/m², with a bare work function of 4.13 eV for TiAl and Mg–Al nearest across (its joined cell's furthest atom, of Mg, moved 1.67 Å; less sure, for a rearranged joined cell and a slab that may have changed form)", "another pair of endings ties with the first, in this ranking or in the potential's alone, so its values could have come first"], "bonding": "shortest distance across 2.83 Å (Mg–Ti, the film's atom first); contacts within 1.17 times their covalent radii and 0.7 Å of both atoms' shortest: Mg–Ti 28.9 per nm² at 2.83–3.47 Å, La–Ti 3.5 per nm² at 3.35–3.61 Å", "structure": {"cell_A": [[8.419, 8.419, 0.0], [-8.419, 8.419, 0.0], [0.0, 0.0, 38.4]], "symbols": "Al Ti Al Ti Al Ti Al Ti Al Ti Al Ti Al Ti Al Ti Al Ti Al Ti Al Ti Al Ti Al Ti Al Ti Al Ti Al Ti Al Ti Al Ti Al Ti Al Ti Al Ti Al Ti Al Ti Al Ti Al Ti Al Ti Al Ti Al Ti Al Ti Al Ti Al Ti Al Ti Al Ti Al Ti Al Ti Al Ti Al Ti Al Ti Al Ti Al Ti Al Ti Al Ti Al Ti Al Ti Al Ti Al Ti Al Ti Al Ti Al Ti Al Ti Al Ti Al Ti Al Ti Al Ti La Mg Mg Mg La Mg Mg Mg La Mg Mg Mg La Mg Mg Mg La Mg Mg Mg La Mg Mg Mg La Mg Mg Mg La Mg Mg Mg La Mg Mg Mg La Mg Mg Mg La Mg Mg Mg La Mg Mg Mg La Mg Mg Mg La Mg Mg Mg La Mg Mg Mg La Mg Mg Mg La Mg Mg Mg La Mg Mg Mg La Mg Mg Mg La Mg Mg Mg", "substrate_atoms": 108, "positions_from_the_learned_potential_A": [[-4.21, 7.02, 6.6], [2.8, 14.03, 8.51], [-4.21, 7.02, 10.55], [2.79, 14.02, 12.56], [-4.18, 7.0, 14.52], [-5.57, 5.61, 16.46], [-4.21, 9.82, 6.6], [-5.61, 8.42, 8.51], [-4.21, 9.82, 10.55], [-5.61, 8.42, 12.56], [-4.17, 9.83, 14.55], [-5.58, 8.42, 16.38], [-1.41, 4.21, 6.6], [5.61, 11.22, 8.51], [-1.4, 4.21, 10.55], [5.6, 11.21, 12.55], [-1.39, 4.22, 14.53], [-2.8, 2.87, 16.5], [-1.41, 7.02, 6.6], [-2.81, 5.61, 8.51], [-1.4, 7.02, 10.55], [-2.8, 5.61, 12.54], [-1.37, 6.99, 14.55], [-2.77, 5.58, 16.51], [-1.41, 9.82, 6.6], [-2.81, 8.42, 8.51], [-1.4, 9.82, 10.55], [-2.79, 8.43, 12.55], [-1.4, 9.83, 14.6], [-2.76, 8.33, 16.5], [-1.41, 12.63, 6.6], [-2.81, 11.22, 8.51], [-1.4, 12.63, 10.55], [-2.8, 11.24, 12.57], [-1.43, 12.65, 14.65], [-2.85, 11.16, 16.62], [1.4, 1.4, 6.6], [8.42, 8.42, 8.51], [1.4, 1.4, 10.55], [8.4, 8.41, 12.56], [1.41, 1.42, 14.51], [0.04, 0.11, 16.5], [1.4, 4.21, 6.6], [-0.0, 2.81, 8.51], [1.4, 4.21, 10.55], [0.0, 2.81, 12.55], [1.43, 4.23, 14.57], [0.01, 2.83, 16.46], [1.4, 7.02, 6.6], [-0.0, 5.61, 8.51], [1.4, 7.02, 10.55], [0.02, 5.62, 12.54], [1.42, 6.99, 14.6], [-0.03, 5.55, 16.6], [1.4, 9.82, 6.6], [-0.0, 8.42, 8.51], [1.4, 9.82, 10.55], [0.01, 8.42, 12.56], [1.4, 9.8, 14.6], [0.01, 8.35, 16.54], [1.4, 12.63, 6.6], [-0.0, 11.22, 8.51], [1.4, 12.63, 10.55], [-0.01, 11.23, 12.57], [1.37, 12.62, 14.6], [-0.03, 11.18, 16.59], [1.4, 15.43, 6.6], [-0.0, 14.03, 8.51], [1.4, 15.43, 10.55], [-0.02, 14.02, 12.57], [1.38, 15.43, 14.55], [0.02, 14.11, 16.6], [4.21, 4.21, 6.6], [2.8, 2.81, 8.51], [4.21, 4.21, 10.55], [-5.6, 11.24, 12.55], [4.21, 4.22, 14.62], [-5.63, 11.16, 16.54], [4.21, 7.02, 6.6], [2.8, 5.61, 8.51], [4.21, 7.02, 10.55], [2.82, 5.62, 12.55], [4.19, 7.01, 14.62], [2.76, 5.58, 16.67], [4.21, 9.82, 6.6], [2.8, 8.42, 8.51], [4.21, 9.82, 10.55], [2.81, 8.41, 12.56], [4.19, 9.82, 14.57], [2.82, 8.42, 16.6], [4.21, 12.63, 6.6], [2.8, 11.22, 8.51], [4.21, 12.63, 10.55], [2.79, 11.21, 12.56], [4.2, 12.61, 14.53], [2.81, 11.22, 16.54], [7.01, 7.02, 6.6], [5.61, 5.61, 8.51], [7.01, 7.02, 10.55], [5.61, 5.61, 12.58], [6.99, 7.03, 14.62], [5.54, 5.68, 16.65], [7.01, 9.82, 6.6], [5.61, 8.42, 8.51], [7.01, 9.82, 10.55], [5.6, 8.41, 12.56], [6.99, 9.83, 14.56], [5.56, 8.52, 16.59], [0.15, 6.32, 31.8], [1.83, 2.95, 31.54], [-0.69, 3.8, 29.9], [2.67, 5.48, 29.9], [1.83, 2.95, 28.04], [0.15, 6.32, 28.09], [2.67, 5.48, 26.25], [-0.7, 3.79, 26.25], [0.15, 6.32, 24.4], [1.83, 2.95, 24.4], [-0.82, 3.89, 22.03], [2.59, 5.28, 22.16], [1.29, 2.11, 19.47], [1.18, 5.62, 19.33], [4.0, 4.01, 18.92], [-1.37, 3.93, 18.88], [-3.22, 13.06, 31.8], [-1.54, 9.68, 31.54], [-4.06, 10.54, 29.9], [-0.7, 12.21, 29.9], [-1.54, 9.69, 28.04], [-3.22, 13.06, 28.09], [-0.7, 12.21, 26.25], [-4.06, 10.53, 26.25], [-3.22, 13.05, 24.4], [-1.54, 9.69, 24.4], [-4.5, 10.75, 22.2], [-0.68, 12.11, 22.8], [-1.62, 10.0, 20.61], [-2.89, 13.18, 21.21], [-1.43, 12.71, 18.78], [-4.18, 9.36, 18.72], [6.88, 9.69, 31.8], [0.15, 14.73, 31.54], [6.04, 7.17, 29.9], [-7.43, 8.84, 29.9], [0.14, 14.74, 28.04], [6.88, 9.69, 28.09], [-7.43, 8.85, 26.25], [6.04, 7.16, 26.25], [6.88, 9.69, 24.4], [0.15, 14.74, 24.4], [5.82, 7.32, 22.56], [-7.44, 9.12, 22.55], [0.19, 14.65, 21.19], [6.76, 9.54, 20.73], [-6.74, 7.29, 18.65], [7.05, 7.33, 18.74], [-4.9, 8.01, 31.8], [-3.22, 4.63, 31.54], [2.68, 13.9, 29.9], [-2.38, 7.16, 29.9], [-3.22, 4.64, 28.04], [-4.9, 8.0, 28.09], [-2.38, 7.16, 26.25], [2.67, 13.9, 26.25], [-4.9, 8.0, 24.4], [-3.22, 4.64, 24.4], [2.99, 13.76, 22.54], [-2.32, 6.95, 22.14], [-4.11, 5.49, 19.43], [-5.1, 8.04, 21.13], [-1.38, 7.18, 18.91], [1.45, 12.65, 18.69], [1.83, 11.37, 31.8], [3.51, 8.0, 31.54], [0.99, 8.85, 29.9], [4.36, 10.53, 29.9], [3.51, 8.0, 28.04], [1.83, 11.37, 28.09], [4.36, 10.53, 26.25], [0.99, 8.85, 26.25], [1.83, 11.37, 24.4], [3.51, 8.0, 24.4], [1.19, 8.5, 22.03], [4.39, 10.54, 22.28], [3.95, 7.35, 19.68], [1.77, 11.35, 21.15], [4.25, 10.51, 18.99], [1.25, 9.48, 18.89]], "relaxed_positions_A": [[-4.21, 7.02, 6.6], [2.8, 14.03, 8.51], [-4.21, 7.02, 10.55], [2.79, 14.02, 12.57], [-4.18, 6.99, 14.51], [-5.57, 5.62, 16.41], [-4.21, 9.82, 6.6], [-5.61, 8.42, 8.51], [-4.21, 9.82, 10.55], [-5.61, 8.42, 12.56], [-4.17, 9.83, 14.54], [-5.58, 8.42, 16.35], [-1.41, 4.21, 6.6], [5.61, 11.22, 8.51], [-1.4, 4.21, 10.55], [5.6, 11.21, 12.56], [-1.39, 4.21, 14.53], [-2.78, 2.86, 16.46], [-1.41, 7.02, 6.6], [-2.81, 5.61, 8.51], [-1.4, 7.02, 10.55], [-2.8, 5.6, 12.55], [-1.37, 6.98, 14.55], [-2.79, 5.57, 16.45], [-1.41, 9.82, 6.6], [-2.81, 8.42, 8.51], [-1.4, 9.82, 10.55], [-2.79, 8.42, 12.56], [-1.4, 9.82, 14.59], [-2.76, 8.32, 16.43], [-1.41, 12.63, 6.6], [-2.81, 11.22, 8.51], [-1.4, 12.63, 10.55], [-2.8, 11.24, 12.57], [-1.43, 12.65, 14.65], [-2.85, 11.16, 16.58], [1.4, 1.4, 6.6], [8.42, 8.42, 8.51], [1.4, 1.4, 10.55], [8.4, 8.41, 12.56], [1.4, 1.41, 14.52], [0.03, 0.12, 16.52], [1.4, 4.21, 6.6], [-0.0, 2.81, 8.51], [1.4, 4.21, 10.55], [0.01, 2.81, 12.56], [1.42, 4.23, 14.57], [0.04, 2.81, 16.41], [1.4, 7.02, 6.6], [-0.0, 5.61, 8.51], [1.4, 7.02, 10.55], [0.02, 5.61, 12.55], [1.41, 6.98, 14.6], [-0.05, 5.55, 16.57], [1.4, 9.82, 6.6], [-0.0, 8.42, 8.51], [1.4, 9.82, 10.55], [0.01, 8.42, 12.57], [1.4, 9.81, 14.59], [0.03, 8.37, 16.51], [1.4, 12.63, 6.6], [-0.0, 11.22, 8.51], [1.4, 12.63, 10.55], [-0.01, 11.23, 12.58], [1.37, 12.63, 14.59], [-0.02, 11.2, 16.53], [1.4, 15.43, 6.6], [-0.0, 14.03, 8.51], [1.4, 15.43, 10.55], [-0.03, 14.03, 12.57], [1.37, 15.44, 14.56], [0.02, 14.12, 16.6], [4.21, 4.21, 6.6], [2.8, 2.81, 8.51], [4.21, 4.21, 10.55], [-5.59, 11.24, 12.56], [4.21, 4.22, 14.62], [-5.63, 11.16, 16.47], [4.21, 7.02, 6.6], [2.8, 5.61, 8.51], [4.21, 7.02, 10.55], [2.82, 5.62, 12.57], [4.19, 7.01, 14.62], [2.76, 5.58, 16.6], [4.21, 9.82, 6.6], [2.8, 8.42, 8.51], [4.21, 9.82, 10.55], [2.81, 8.41, 12.57], [4.2, 9.82, 14.58], [2.82, 8.41, 16.54], [4.21, 12.63, 6.6], [2.8, 11.22, 8.51], [4.21, 12.63, 10.55], [2.79, 11.21, 12.56], [4.2, 12.61, 14.54], [2.8, 11.21, 16.5], [7.01, 7.02, 6.6], [5.61, 5.61, 8.51], [7.01, 7.02, 10.55], [5.61, 5.62, 12.58], [7.0, 7.04, 14.63], [5.54, 5.67, 16.6], [7.01, 9.82, 6.6], [5.61, 8.42, 8.51], [7.01, 9.82, 10.55], [5.6, 8.41, 12.57], [7.0, 9.82, 14.56], [5.55, 8.51, 16.55], [0.12, 6.34, 31.93], [1.8, 2.97, 31.67], [-0.72, 3.82, 30.03], [2.64, 5.5, 30.03], [1.8, 2.97, 28.17], [0.12, 6.34, 28.22], [2.64, 5.5, 26.38], [-0.73, 3.81, 26.38], [0.12, 6.34, 24.53], [1.8, 2.97, 24.53], [-0.81, 3.91, 22.06], [2.53, 5.22, 22.26], [1.46, 2.18, 19.63], [1.13, 5.56, 19.4], [4.08, 4.08, 18.85], [-1.34, 3.86, 18.86], [-3.25, 13.08, 31.93], [-1.57, 9.7, 31.67], [-4.09, 10.56, 30.03], [-0.73, 12.23, 30.03], [-1.57, 9.71, 28.17], [-3.25, 13.08, 28.22], [-0.73, 12.23, 26.38], [-4.09, 10.55, 26.38], [-3.25, 13.07, 24.53], [-1.57, 9.71, 24.53], [-4.45, 10.74, 22.43], [-0.72, 12.15, 22.89], [-1.67, 9.96, 20.76], [-2.95, 13.19, 21.25], [-1.37, 12.62, 18.82], [-4.12, 9.3, 18.74], [6.85, 9.71, 31.93], [0.12, 14.75, 31.67], [6.01, 7.19, 30.03], [-7.46, 8.86, 30.03], [0.11, 14.76, 28.17], [6.85, 9.71, 28.22], [-7.46, 8.87, 26.38], [6.01, 7.18, 26.38], [6.85, 9.71, 24.53], [0.12, 14.76, 24.53], [5.85, 7.33, 22.64], [-7.5, 9.1, 22.66], [0.18, 14.66, 21.22], [6.76, 9.56, 20.72], [-6.74, 7.32, 18.69], [6.89, 7.26, 18.78], [-4.94, 8.03, 31.93], [-3.25, 4.65, 31.67], [2.65, 13.92, 30.03], [-2.41, 7.18, 30.03], [-3.26, 4.66, 28.17], [-4.93, 8.02, 28.22], [-2.41, 7.18, 26.38], [2.64, 13.92, 26.38], [-4.93, 8.02, 24.53], [-3.25, 4.66, 24.53], [2.94, 13.78, 22.65], [-2.36, 6.99, 22.31], [-4.05, 5.54, 19.55], [-5.1, 8.1, 21.23], [-1.34, 7.22, 18.92], [1.5, 12.69, 18.69], [1.8, 11.39, 31.93], [3.48, 8.02, 31.67], [0.96, 8.87, 30.03], [4.33, 10.55, 30.03], [3.48, 8.02, 28.17], [1.8, 11.39, 28.22], [4.33, 10.55, 26.38], [0.96, 8.87, 26.38], [1.8, 11.39, 24.53], [3.48, 8.02, 24.53], [1.14, 8.6, 22.23], [4.35, 10.54, 22.35], [3.77, 7.49, 19.9], [1.74, 11.4, 21.19], [4.24, 10.58, 19.0], [1.19, 9.61, 18.89]], "largest_force_eV_per_A": 0.044}, "notes_on_the_results": {"warnings": ["The joined cell has rearranged, moving an atom of Mg in LaMg₃ by 2.0 Å, and another search could end elsewhere.", "In the joined cell, through much of the slab of LaMg₃, some distances between neighbours have changed by about 0.4 Å beyond any strain, so it may no longer have the structure that is named."]}, "run_times": ["structure search with the learned potential PET-MAD and D3 (188 atoms): 497 s on 16 vCPUs (AMD EPYC).", "r²SCAN+rVV10 relaxation of a slab in our DFT code, 7 runs (80 to 188 atoms): 47 to 1,577 s each on 16 vCPUs (AMD EPYC).", "r²SCAN+rVV10 single point of a slab in our DFT code, 3 runs (188 atoms): 324 to 613 s each on 60 vCPUs (AMD EPYC, Intel Xeon).", "r²SCAN+rVV10 single point of a slab in our DFT code, 4 runs (80 to 108 atoms): 33 to 189 s each on 16 vCPUs (AMD EPYC)."]}